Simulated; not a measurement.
{"formula": "KPbInBr6", "space_group": "P-31c", "property": "electric field gradients and quadrupole couplings", "method": {"name": "r²SCAN+rVV10", "program": "dft", "known_error": "In our tests on 74 crystals, 83 quadrupole couplings of various elements lay typically 10% from the measured ones, and within 25% four times in five, though small ones can be far off."}, "notes": ["The gradients are for atoms at rest. Vzz is the tensor's principal value of largest size. A coupling is the size of eQVzz/h, for the isotope's tabulated quadrupole moment Q (Stone, IAEA, INDC(NDS)-0833, 2021).", "Spin–orbit coupling is left out, which can move the gradients at and beside Pb and In. In our tests it moved some heavy elements' by next to nothing, and Bi's in Bi₂Se₃ by over half.", "We haven't compared a gradient at Pb with measurement, so the known error doesn't cover it.", "The remaining notes are on the crystal's structure and ground state.", "Without spin–orbit coupling, the gap in r²SCAN+rVV10 of a halide of Tl or Pb is typically about 10% too narrow."], "caution": "Some of these results are doubtful; see the notes after them.", "structure": {"cell": {"a": 7.445, "c": 13.288}, "sites": [["K", "2b", 0, 0, 0], ["Pb", "2c", "1/3", "2/3", 0.25], ["In", "2d", "2/3", "1/3", 0.25], ["Br", "12i", 0.0341, 0.3823, 0.6305]], "relaxed_in": "r²SCAN+rVV10", "starting_structure": "a calculated one from the Alexandria database"}, "values": {"sites": {"K": {"Vzz_1e21_V_per_m2": 0.045, "asymmetry": 0.0, "isotope": "39K", "quadrupole_coupling_size_MHz": 0.066, "highest_NQR_line_MHz": 0.033}, "Pb": {"Vzz_1e21_V_per_m2": 5.3, "asymmetry": 0.0}, "In": {"Vzz_1e21_V_per_m2": -0.33, "asymmetry": 0.0, "isotope": "115In", "quadrupole_coupling_size_MHz": 6.19, "highest_NQR_line_MHz": 1.03}, "Br": {"Vzz_1e21_V_per_m2": 21.4, "asymmetry": 0.86, "Vzz_axis": "towards a neighbouring In", "isotope": "79Br", "quadrupole_coupling_size_MHz": 160, "highest_NQR_line_MHz": 89.3}}}, "ground_state": {"method": "r²SCAN+rVV10", "program": "dft", "energy_above_hull_meV_per_atom": 32, "magnetic_order": "none"}, "notes_on_the_results": {"notes": ["By Löwdin's projections, Br's p orbital along the axis of Vzz holds 1.68 electrons, and the two across it 1.88 each on average. These counts move charge from anions to cations, so they compare only between sites with like neighbours, and to about 0.03 electron. In our tests an imbalance of under 0.2 electron followed the gradient poorly.", "Where the asymmetry is near 1, Vzz's sign and axis say little."]}, "run_times": {"this_property": ["r²SCAN+rVV10 single point with electric field gradients (18 atoms, 75 k-points): 10 s on 16 vCPUs (Intel Xeon).", "r²SCAN+rVV10 single point (18 atoms, 75 k-points): 6 s on 16 vCPUs (AMD EPYC).", "Together these used 4.3 vCPU-minutes."]}}